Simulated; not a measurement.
{"formula": "AgPb5Cl12", "space_group": "C2/m", "property": "Bader charges", "method": {"name": "r²SCAN+rVV10, with Bader's analysis of the density", "program": "our DFT code", "known_error": "In our tests on over 100 crystals, our DFT code's and VASP's mean charges of an element differed by 0.01 e in the median, and by about 0.3 e at most, in perchlorates, where our DFT code's match a calculation with all the electrons."}, "notes": ["Sites are numbered by element in the order of the structure's list, and are given only where an element's atoms differ by 0.05 e or more.", "A Bader charge is not an oxidation state: in a salt it's usually smaller, and in an alloy it also counts how the atoms share the space.", "Our own script averages the atoms' charges, and gives any maximum of the density on a bond between two like atoms of a non-metal or metalloid to those atoms.", "The values leave out spin–orbit coupling.", "The remaining notes are on the crystal's structure and ground state.", "Without a U, the gap in r²SCAN+rVV10 of a compound with moments on an open d shell can be several times too narrow.", "r²SCAN+rVV10 can choose the wrong magnetic order, or give one to a crystal that really has none."], "caution": "The crystal's structure or ground state is in some doubt; see the notes after the results.", "values": {"mean_charges_e": {"Ag": 0.86, "Pb": 1.33, "Cl": -0.63}, "charges_of_unlike_sites_e": {"Cl1": -0.65, "Cl2": -0.64, "Cl3": -0.67, "Cl4": -0.57}, "mean_basin_volumes_Å3": {"Ag": 17.8, "Pb": 24.8, "Cl": 31.6}}, "structure": {"cell": {"a": 7.568, "b": 12.819, "c": 11.305, "beta": 105.47}, "sites": [["Ag", "2a", 0, 0, 0], ["Pb", "2d", 0, 0.5, 0.5], ["Pb", "4g", 0, 0.3402, 0], ["Pb", "4h", 0, 0.1661, 0.5], ["Cl", "4i", 0.1182, 0, 0.3677], ["Cl", "4i", 0.2987, 0, 0.8613], ["Cl", "8j", 0.1136, 0.3308, 0.3617], ["Cl", "8j", 0.201, 0.1395, 0.1171]], "relaxed_in": "r²SCAN+rVV10", "starting_structure": "a calculated one from the Alexandria database"}, "ground_state": {"method": "r²SCAN+rVV10", "program": "our DFT code", "energy_above_hull_meV_per_atom": 90, "magnetic_order": "antiferromagnetic", "kind_of_order_is_decided_in_this_method": false}, "notes_on_the_results": {"notes": ["The remaining notes are on the crystal's structure and ground state.", "The crystal's relaxation moved far from the starting structure.", "The magnetic order is undecided, since the lowest states are too close to rank with confidence. The spins lie 7.4 Å or more apart and hardly couple, so they would be paramagnetic at all but the lowest temperatures.", "The gap depends on the order: in r²SCAN+rVV10 and on the same k-points, another state, with a net moment of 1.0 μB per formula unit, has a gap that is 0.08 eV narrower.", "The ground state's band edges weren't searched for again with spin–orbit coupling, so its gap with that may be too wide."]}, "run_times": {"this_property": ["Our DFT code, r²SCAN+rVV10 single point with Bader charges (36 atoms, 48 k-points, spin-polarised): 3.2 min on 16 vCPUs (Intel Xeon)."]}}